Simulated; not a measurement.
{"formula": "Y6CoZn5", "space_group": "Immm", "property": "plasma frequency and Fermi velocity", "method": {"name": "r²SCAN", "program": "The DFT code and BoltzTraP2 26.3.1", "known_error": "In our tests on 28 metals, its plasma frequencies missed the measured ones by 13% in the median and were mostly too high, most of all in the magnets Fe and FeSn, at 1.7 and 2.6 times the measured."}, "notes": ["BoltzTraP2 interpolated the bands from 980 irreducible k-points. The sums over the Fermi surface are at 300 K, without spin–orbit coupling. The plasma frequency is Drude's, unscreened. All electrons are taken to have one mean free path λ, which isn't calculated. Correlations that make electrons heavier are left out.", "These are the figures of the magnetic order that is given, and can change much with that order.", "The remaining notes are on the crystal's structure and ground state.", "r²SCAN puts the magnetic metals Cr, Fe and Co too low in energy beside many of their compounds, so one that has been made can seem unstable, most of all where that element is among its competing phases.", "r²SCAN can give a metal moments that are too large, or that the real one lacks, and can choose the wrong order."], "structure": {"cell": {"a": 4.998, "b": 7.089, "c": 14.979}, "sites": [["Y", "4g", 0, 0.2415, 0], ["Y", "8l", 0, 0.2546, 0.337], ["Co", "2b", 0, 0.5, 0.5], ["Zn", "2c", 0.5, 0.5, 0], ["Zn", "4i", 0, 0, 0.1691], ["Zn", "4j", 0.5, 0, 0.3331]], "relaxed_in": "r²SCAN", "starting_structure": "a calculated one from the Alexandria database"}, "values": {"plasma_frequency_eV": 3.2, "rms_fermi_velocity_1e5_m_per_s": 3.56, "resistivity_times_mean_free_path_1e-16_ohm_m2": 18.6, "lowest_plasma_frequency_eV": 3.08, "highest_plasma_frequency_eV": 3.33, "resistivity_times_mean_free_path_along_best_axis_1e-16_ohm_m2": 16.8, "resistivity_times_mean_free_path_along_worst_axis_1e-16_ohm_m2": 20.9, "spin_polarisation_of_current_percent": 36}, "ground_state": {"method": "r²SCAN", "program": "dft", "energy_above_hull_meV_per_atom": 1, "magnetic_order": "ferrimagnetic"}, "notes_on_the_results": {"notes": ["The plasma frequency is 3.33 eV along a, 3.20 along c and 3.08 along b, with a root mean square of 3.20.", "The resistivity times λ is 16.8 × 10⁻¹⁶ Ω m² along a, 18.7 along c and 20.9 along b, with a harmonic mean of 18.6.", "The mean plasma frequency is 1.81 eV for the spin of the positive moments and 2.65 eV for the spin of the negative moments, which add in squares. In these sums the two spins have 0.36 and 0.33 states per eV and atom, with root-mean-square velocities of 2.78 and 4.25 × 10⁵ m/s. With one relaxation time, the current's spin polarisation is 36%, in favour of the spin of the negative moments."]}, "run_times": {"this_property": ["r²SCAN single point with band energies, 8 runs (12 atoms, 480 k-points, spin-polarised): from 41 s (bands at 65 k-points) to 83 s (bands at 320 k-points) on 16 vCPUs (AMD EPYC), summing to 8.0 min.", "BoltzTraP2, band interpolation and Boltzmann transport, 4 runs (12 atoms, 13 bands): from 4 s (65 irreducible k-points) to 9 s (980 irreducible k-points) on 4 vCPUs (AMD EPYC), summing to 22 s.", "Together these used 2.2 vCPU-hours."]}}